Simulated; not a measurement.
{"formula": "Cs2CdTiS4", "space_group": "Fddd", "property": "orbital make-up of the electronic states", "method": {"name": "r²SCAN+rVV10, with Löwdin's projections of the states", "program": "our DFT code", "known_error": "In our tests on 61 crystals, our DFT code and VASP agreed within 0.05 eV on a centre and 1 point on a share nine times in ten, but another choice of orbitals often changes a share by 10 to 60% of itself, and typically moves a centre by 0.1 eV, or by 0.3 for an early metal's d and 0.7 for a metal's p."}, "notes": ["Our DFT code projects the states on free atoms' orbitals, made orthogonal by Löwdin's method, and our own script averages over energy, so counts and shares are approximate.", "A shell's centre is the mean energy of the middle 80% of its filled states, over all its element's atoms, and its marks are the means around their 10% and 90% points. Its count includes its share of the bonds, so a formally empty shell has one too.", "In our tests against measurement (in arXiv:1505.05245 and arXiv:2007.11150), r²SCAN put the d states of Zn and Cd 1.6 to 3.2 eV too high.", "Energies are from the valence-band top, and states are counted down to −17 eV. A shell may have gaps between its marks, so its centre is a mean and needn't be a level. Weight in a distant band can pull a mark far out, and the centre too.", "The shares of the highest filled and the lowest empty state are means over any states that are degenerate with them. Those within 0.3 eV can differ, since a flatter band nearby can outweigh that state.", "The rest of the states lies in shells that aren't named, such as most elements' outer s, or in no orbital, as between the atoms. Most metals' empty p shells aren't projected on, so their neighbours' counts and shares take in part of that weight.", "The empty d shell of Cs isn't projected on, so the other atoms' shares take in part of that weight.", "These states are calculated without spin–orbit coupling, which would split Cs 5p.", "The remaining notes are on the crystal's structure and ground state.", "The gap in r²SCAN+rVV10 is typically 20 to 30% too narrow, by our tests."], "structure": {"origin_choice": 2, "cell": {"a": 5.975, "b": 13.914, "c": 24.351}, "sites": [["Cs", "16g", 0.125, 0.125, 0.3012], ["Cd", "8a", 0.125, 0.125, 0.125], ["Ti", "8b", 0.125, 0.125, 0.625], ["S", "32h", 0.094, 0.2786, 0.8218]], "relaxed_in": "r²SCAN+rVV10", "starting_structure": "a calculated one from the Alexandria database"}, "values": {"filled_shells": {"Cs 5p": {"electrons_per_atom": 6.0, "centre_eV": -7.7, "lower_mark_eV": -8.0, "upper_mark_eV": -7.5}, "Cd 4d": {"electrons_per_atom": 10.0, "centre_eV": -7.75, "lower_mark_eV": -8.2, "upper_mark_eV": -7.4}, "Ti 3d": {"electrons_per_atom": 2.7, "centre_eV": null, "lower_mark_eV": null, "upper_mark_eV": -1.4}, "S 3p": {"electrons_per_atom": 4.9, "centre_eV": -1.57, "lower_mark_eV": -3.0, "upper_mark_eV": -0.4}}, "shares_within_0.3_eV_of_the_valence_band_top_percent": {"S 3p": 95, "Cd 4d": 2, "Ti 3d": 1, "the rest": 3}, "shares_within_0.3_eV_of_the_conduction_band_bottom_percent": {"Ti 3d": 75, "S 3p": 15, "Cd 4d": 1, "the rest": 9}, "shares_of_the_highest_filled_state_percent": {"S 3p": 94, "Cd 4d": 3, "Ti 3d": 1, "the rest": 2}, "shares_of_the_lowest_empty_state_percent": {"Ti 3d": 80, "S 3p": 7, "Cd 4d": 1, "the rest": 12}}, "ground_state": {"method": "r²SCAN+rVV10", "program": "our DFT code", "energy_above_hull_meV_per_atom": 32, "magnetic_order": "none"}, "notes_on_the_results": {"notes": ["Part of Ti 3d lies far down, among the s bands, which pull its lower mark down to −6.6 eV, and can pull its centre too, which comes out at −1.92 eV, so neither is given as a value.", "The highest energy at which Cs 5p holds most of the states is −7.36 eV, and the next band begins 3.35 eV above that."]}, "run_times": {"this_property": ["Our DFT code, r²SCAN+rVV10 single point with density of states (16 atoms, 5×5×5 k-mesh, 11×11×11 k-mesh for the density of states): 2.2 min on 16 vCPUs (Intel Xeon)."]}}